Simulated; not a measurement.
{"formula": "SrCa(O2)2", "space_group": "C2/m", "property": "elastic stiffness", "method": {"name": "r²SCAN, from the stresses under strains of about 1% with the atoms relaxed, at 0 K", "program": "dft", "known_error": "In our tests of r²SCAN on semiconductors and insulators without moments, the bulk modulus was typically 6% from the measured one (167 crystals), and the shear modulus 4%, mostly too high (57)."}, "notes": ["The constants are the independent ones, in Voigt's notation, with x along a and y in the plane of a and b.", "The first three moduli are a polycrystal's, as Hill's means of Reuss's and Voigt's bounds, and they give the sound speeds and the Debye temperature. The hydrostatic bulk modulus is a single crystal's, in the limit of zero pressure. The minimum conductivity is Cahill's estimate of what vibrations alone would carry in the same solid fully disordered, at high temperature, and isn't the crystal's.", "An elastically stable crystal can still have unstable vibrations.", "The remaining notes are on the crystal's structure and ground state.", "The gap in r²SCAN is typically 20 to 30% too narrow, by our tests."], "caution": "Some of these results are doubtful; see the notes after them.", "values": {"bulk_modulus_GPa": 78.7, "shear_modulus_GPa": 36.6, "young_modulus_GPa": 95.0, "poisson_ratio": 0.3, "elastically_stable": true, "elastic_constants_GPa": {"C11": 158, "C12": 51.2, "C13": 79.1, "C22": 219, "C23": 43.0, "C33": 73.8, "C44": 47.1, "C55": 30.6, "C66": 46.5, "C15": 1.0, "C25": 10.4, "C35": 0.3, "C46": 10.0}, "density_g_per_cm3": 3.87, "hydrostatic_bulk_modulus_GPa": 68.7, "bulk_modulus_bounds_GPa": [68.7, 88.6], "shear_modulus_bounds_GPa": [29.8, 43.4], "universal_anisotropy_index": 2.6, "bulk_over_shear_modulus": 2.15, "young_moduli_along_x_y_z_GPa": [72.9, 191, 32.6], "linear_compressibilities_along_x_y_z_per_TPa": [-1.13, 2.22, 13.5], "longitudinal_sound_speed_km_per_s": 5.74, "transverse_sound_speed_km_per_s": 3.07, "mean_sound_speed_km_per_s": 3.43, "debye_temperature_K": 427, "minimum_lattice_thermal_conductivity_W_per_m_K": 1.2}, "structure": {"cell": {"a": 6.164, "b": 4.777, "c": 5.591, "beta": 92.58}, "sites": [["Sr", "2a", 0, 0, 0], ["Ca", "2d", 0, 0.5, 0.5], ["O", "4i", 0.1102, 0, 0.452], ["O", "4i", 0.4127, 0, 0.0882]], "relaxed_in": "r²SCAN", "starting_structure": "a calculated one from the Open Quantum Materials Database"}, "ground_state": {"method": "r²SCAN", "program": "dft", "energy_above_hull_meV_per_atom": 37, "magnetic_order": "none"}, "notes_on_the_results": {"notes": ["The crystal is so anisotropic that its polycrystal's shear modulus, and what follows from that, is only a rough guide.", "The remaining notes are on the crystal's structure and ground state.", "Another structure of this formula, one from OQMD in space group C2, lies 19 meV per atom below the crystal."]}, "run_times": {"this_property": ["r²SCAN relaxation in a fixed cell for the elastic constants, 5 runs (6 atoms, 216 k-points): from 7 s (2 steps) to 9 s (4 steps) on 4 vCPUs (AMD EPYC), summing to 43 s.", "r²SCAN relaxation in a fixed cell for the elastic constants, 4 runs (6 atoms, 216 k-points, 4 steps): 6 to 10 s each on 16 vCPUs (AMD EPYC), summing to 34 s.", "Together these used 12 vCPU-minutes."]}}